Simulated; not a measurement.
{"formula": "Sr2Au4In3", "space_group": "Cmce", "property": "relaxed structure and formation energy", "method": {"name": "r²SCAN", "program": "dft", "known_error": "On alloys and other crystals with few anions or none in our tests, it missed measured formation enthalpies by 0.05 eV per atom and volumes by 1.5% on average. Its competing phases and elements may have used any of our builds. Put on one zero, their energies agreed within 0.13 meV per atom in nine of ten, but about one magnetic run in fifty ended in another state."}, "notes": ["A learned potential took the relaxation's first steps, and DFT finished it. No distortion of lower symmetry was looked for, except any that an order of spins or orbitals brings, so the crystal may be unstable against one.", "The values with spin–orbit coupling rest on a further run, with no atom moved. All the others leave it out.", "The hull is built from a list of measured and predicted phases of these elements, in the same method. Most of those were relaxed by a learned potential and then loosely by DFT, which in a few left the potential's cell as it was.", "In our tests the cohesive energies of 22 transition metals missed by 0.4 eV per atom on average, and a compound carries its elements' errors in proportion.", "The states at the Fermi level are averaged over about 0.1 eV.", "A label such as Au1 counts that element's sites, in the structure's order.", "The formation energy is relative to fcc Sr (ferromagnetic in r²SCAN, unlike the real metal; the moments lower that metal by about 8 meV per Sr atom), fcc Au and tetragonal In.", "Our list of phases has no other structure of this formula, so none was compared."], "values": {"formation_energy_eV_per_atom": -0.614, "energy_above_hull_meV_per_atom": 53, "cohesive_energy_eV_per_atom": 3.33, "band_gap_eV": 0.0, "states_at_fermi_level_per_eV_per_atom": 0.36, "unenhanced_sommerfeld_coefficient_mJ_per_K2_per_mol_of_atoms": 0.84, "density_g_per_cm3": 9.97, "volume_Å3_per_atom": 24.19, "magnetic_order": "none", "formation_energy_with_spin_orbit_eV_per_atom": -0.615, "band_gap_with_spin_orbit_eV": 0.0, "states_at_fermi_level_with_spin_orbit_per_eV_per_atom": 0.37, "dimensions_of_bonding": 3, "is_polar": false, "nearest_neighbours_Å": {"Au–In": 2.74, "Sr–Au": 3.32}, "neighbours": {"Sr": "8 Au at 3.32 to 3.65 Å, 7 In at 3.51 to 3.84 Å and 1 Sr at 3.88 Å", "Au1": "3 In (2 at 2.74 and 1 at 2.81 Å), 2 Au at 3.18 Å and 4 Sr (2 at 3.33 and 2 at 3.39 Å)", "Au2": "5 In (2 at 2.87, 2 at 2.92 and 1 at 3.03 Å), 4 Sr (1 at 3.32, 2 at 3.43 and 1 at 3.65 Å) and 2 Au at 3.56 Å", "In1": "6 Au (4 at 2.74 and 2 at 3.03 Å) and 6 Sr (4 at 3.73 and 2 at 3.84 Å) [distorted icosahedron]", "In2": "5 Au (1 at 2.81, 2 at 2.87 and 2 at 2.92 Å), 2 In at 3.18 Å and 4 Sr (2 at 3.51 and 2 at 3.72 Å)"}, "lowest_mixture_of_other_formulas": [{"formula": "SrAu2In2", "space_group": "Pnma", "share_of_atoms": 0.833, "formation_energy_eV_per_atom": -0.641, "structure_is_from": "the Materials Project"}, {"formula": "SrAu2", "space_group": "Imma", "share_of_atoms": 0.167, "formation_energy_eV_per_atom": -0.793, "structure_is_from": "the Materials Project"}], "energy_above_that_mixture_meV_per_atom": 53}, "structure": {"cell": {"a": 6.362, "b": 16.652, "c": 8.221}, "sites": [["Sr", "8f", 0, 0.1082, 0.4122], ["Au", "8e", 0.25, 0.4472, 0.25], ["Au", "8f", 0, 0.1813, 0.0368], ["In", "4a", 0, 0, 0], ["In", "8e", 0.25, 0.2784, 0.25]], "relaxed_in": "r²SCAN", "before_relaxation": {"source": "a calculated one from the Alexandria database", "space_group": "Cmce", "cell": {"a": 6.402, "b": 16.775, "c": 8.339}, "sites": [["Sr", "8f", 0, 0.1085, 0.4125], ["Au", "8e", 0.25, 0.4483, 0.25], ["Au", "8f", 0, 0.1798, 0.0367], ["In", "4a", 0, 0, 0], ["In", "8e", 0.25, 0.2784, 0.25]]}}, "notes_on_the_results": {"notes": ["No lower state came from starting with parallel spins."]}, "run_times": {"relaxation_and_ground_state": ["The learned potential PET-MAD, first guess at the structure, which DFT may not use (18 atoms): 23 s on 4 vCPUs (Intel Xeon).", "r²SCAN single point, 2 runs (18 atoms): 22 s (96 k-points, light settings) and 30 s (24 k-points, spin-polarised) on 4 vCPUs (Intel Xeon).", "r²SCAN single point, 3 runs (18 atoms): from 15 s (96 k-points, spin-polarised, light settings) to 19 s (216 k-points) on 16 vCPUs (Intel Xeon), summing to 50 s.", "r²SCAN relaxation (18 atoms, 96 k-points, 6 steps): 17 s on 16 vCPUs (Intel Xeon).", "r²SCAN single point with band energies (18 atoms, 96 k-points, bands at 115 k-points): 27 s on 16 vCPUs (Intel Xeon).", "r²SCAN single point with density of states (18 atoms, 48 k-points, 384-point k-mesh for the density of states): 32 s on 16 vCPUs (Intel Xeon).", "r²SCAN+SOC single point with density of states (18 atoms, 48 k-points, 384-point k-mesh for the density of states): 98 s on 16 vCPUs (Intel Xeon).", "Together these used 65 vCPU-minutes."]}}